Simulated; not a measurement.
{"formula": "Na9U3Si4O20F2", "space_group": "P2/m", "property": "Bader charges", "method": {"name": "r²SCAN+U (U = 1 eV on uranium), with Bader's analysis of the density", "program": "our DFT code", "known_error": "In our tests on over 100 crystals, our DFT code's and VASP's mean charges of an element differed by 0.01 e in the median, and by about 0.3 e at most, in perchlorates, where our DFT code's match a calculation with all the electrons."}, "notes": ["Sites are numbered by element in the order of the structure's list, and are given only where an element's atoms differ by 0.05 e or more.", "A Bader charge is not an oxidation state: in a salt it's usually smaller, and in an alloy it also counts how the atoms share the space.", "Our own script averages the atoms' charges, and gives any maximum of the density on a bond between two like atoms of a non-metal or metalloid to those atoms.", "The values leave out spin–orbit coupling.", "The remaining notes are on the crystal's structure and ground state.", "The ground state's moments on uranium are the spins alone, without the orbital moments that spin–orbit coupling brings. The real moments on uranium, and their order, may be quite different, or they may vanish.", "The ground state's band edges weren't searched for again with spin–orbit coupling, so its gap with that may be too wide. The ground state's two gaps alone don't show whether spin–orbit coupling has inverted the bands.", "In our tests on UO₂, CeO₂ and CeF₃, the gap in r²SCAN+U was about 1 to 3 eV too narrow (against the measured gaps in Chen and Kaltsoyannis, J. Phys. Chem. C 126, 11426, 2022; Lukens et al., Chemical Science, 2023; and Itoh et al., Journal of Luminescence, 2009).", "With spin–orbit coupling a gap in r²SCAN+U is usually too narrow, unless the bands are inverted, so it needn't be nearer the real one than the gap without.", "r²SCAN+U can choose the wrong magnetic order, or give one to a crystal that really has none."], "caution": "The crystal's structure or ground state is in some doubt; see the notes after the results.", "structure": {"cell": {"a": 5.866, "b": 7.391, "c": 11.811, "beta": 95.08}, "sites": [["Na", "1a", 0, 0, 0], ["Na", "2j", 0.5, 0.248, 0], ["Na", "2k", 0, 0.2725, 0.5], ["Na", "2l", 0.5, 0.274, 0.5], ["Na", "2n", 0.2822, 0.5, 0.7209], ["U", "1b", 0, 0.5, 0], ["U", "2m", 0.2878, 0, 0.713], ["Si", "4o", 0.2022, 0.2828, 0.2366], ["O", "2m", 0.2638, 0, 0.5545], ["O", "2m", 0.3154, 0, 0.8706], ["O", "2n", 0.1938, 0.5, 0.2597], ["O", "2n", 0.2612, 0.5, 0.9137], ["O", "4o", 0.0115, 0.2059, 0.6984], ["O", "4o", 0.1745, 0.2517, 0.1013], ["O", "4o", 0.4481, 0.2158, 0.297], ["F", "2n", 0.2555, 0.5, 0.5334]], "relaxed_in": "r²SCAN+U (U = 1 eV on uranium)", "starting_structure": "a calculated one from the Materials Project"}, "values": {"mean_charges_e": {"Na": 0.89, "U": 3.0, "Si": 3.32, "O": -1.43, "F": -0.89}, "charges_of_unlike_sites_e": {"U1": 2.81, "U2": 3.1, "O1": -1.06, "O2": -1.05, "O3": -1.71, "O4": -1.19, "O5": -1.52, "O6": -1.59, "O7": -1.53}, "mean_basin_volumes_Å3": {"Na": 8.6, "U": 15.0, "Si": 2.8, "O": 17.1, "F": 17.2}}, "ground_state": {"method": "r²SCAN+U", "program": "our DFT code", "energy_above_hull_meV_per_atom": 0, "magnetic_order": "ferromagnetic", "kind_of_order_is_decided_in_this_method": false}, "notes_on_the_results": {"notes": ["The remaining notes are on the crystal's structure and ground state.", "The magnetic order is undecided, since the lowest states are too close to rank with confidence."]}, "run_times": {"this_property": ["Our DFT code, r²SCAN+U single point with Bader charges (38 atoms, 96 k-points, spin-polarised): 1.8 min on 16 vCPUs (AMD EPYC)."]}}